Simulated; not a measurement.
{"formula": "Na2ScInBr6", "space_group": "R3", "property": "effective masses", "method": {"name": "r²SCAN+rVV10 without spin–orbit coupling or phonons, as the bare bands' conductivity masses, averaged over each edge's carriers at 300 K", "program": "The DFT code and BoltzTraP2 26.3.1"}, "notes": ["A carrier's mass is the harmonic mean over directions.", "The distance to the next band is the least at one k-point, among the states within 0.1 eV of the edge.", "Spin–orbit coupling on its heavy atoms can change the masses markedly.", "Coordinates of k are in the reciprocal axes of the conventional cell.", "The remaining notes are on the crystal's structure and ground state.", "The gap of a halide in r²SCAN+rVV10 is typically 25 to 35% too narrow, by our tests."], "caution": "Some of these results are doubtful; see the notes after them.", "values": {"electron_mass_mₑ": 3.9, "electron_masses_by_direction_mₑ": {"in the ab plane": 4.3, "along c": 3.4}, "electron_density_of_states_mass_mₑ": 7.5, "effective_density_of_conduction_states_at_300_K_per_cm3": 5.1e+20, "conduction_bottom_at": "zone-boundary point k = (0.5, 0, 0.5)", "distance_to_the_next_conduction_band_eV": 0.02, "hole_mass_mₑ": 3.1, "hole_masses_by_direction_mₑ": {"in the ab plane": 2.6, "along c": 5.1}, "hole_density_of_states_mass_mₑ": 3.8, "effective_density_of_valence_states_at_300_K_per_cm3": 1.9e+20, "valence_top_at": "zone-boundary point k = (0, 0, 1.5)", "distance_to_the_next_valence_band_eV": 1.26}, "structure": {"cell": {"a": 7.281, "c": 20.045}, "sites": [["Na", "3a", 0, 0, 0], ["Na", "3a", 0, 0, 0.4803], ["Sc", "3a", 0, 0, 0.6706], ["In", "3a", 0, 0, 0.1894], ["Br", "9b", -0.0005, 0.3041, 0.7426], ["Br", "9b", 0.0395, 0.7326, 0.5879]], "relaxed_in": "r²SCAN+rVV10", "starting_structure": "a calculated one from the Alexandria database"}, "ground_state": {"method": "r²SCAN+rVV10", "program": "dft", "energy_above_hull_meV_per_atom": 38, "magnetic_order": "none"}, "notes_on_the_results": {"on_the_method": {"known_error": "We have no test on bands as narrow as its electrons' and holes', whose masses depend strongly on the functional, and whose real carriers often hop as small polarons."}}, "run_times": {"this_property": ["r²SCAN+rVV10 single point with band energies (10 atoms, 50 k-points, bands at 36 k-points): 22 s on 4 vCPUs (Intel Xeon).", "r²SCAN+rVV10 single point with band energies, 4 runs (10 atoms, 50 k-points): from 25 s (bands at 274 k-points) to 27 s (bands at 320 k-points) on 16 vCPUs (Intel Xeon), summing to 1.7 min.", "BoltzTraP2, band interpolation and Boltzmann transport (10 atoms, 4 bands, 484 irreducible k-points): 5 s on 4 vCPUs (Intel Xeon).", "Together these used 29 vCPU-minutes."]}}